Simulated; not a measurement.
{"material": "amorphous SiO₂/largely crystalline HfO₂ with an oxide layer of 50% Ga and 50% In", "family": "dipole layers between amorphous silica and largely crystalline hafnia", "design": {"dopant": "Ga", "codopant": "In", "share": 50}, "added_cations_1e14_per_cm2": {"Ga": 3.63, "In": 3.63}, "method": "Learned potentials made this structure. NEP89 quenched the two films, and PET-MAD relaxed them, and then, with every mass set to 25 u, melted the middle of the stack at 5000 K, held it at 3200 K for 4.5 ps, cooled it to 1400 K in 9 ps and then to 100 K, and relaxed it. r²SCAN at 500 eV (PAW, Γ point, dipole correction) then relaxed it for up to 12 steps, towards 0.12 eV/Å. Atoms tagged 0 stayed where the potentials put them, and those tagged 2 moved as one body. The undoped stacks' and crystalline oxides' values were calculated beforehand in the DFT code, with the same PAW files. A threshold shift is the vacuum step of a blank, which is the same stack with a layer of HfO₂, less this stack's.", "check_against_measurements": "This method missed its check: for six elements, differences between mean shifts were 0.32 V off, where 0.25 was allowed and predicting no change gives 0.44. That supports a large change's direction, and not its size. The other quantities are unchecked. No measured shift was compared for Ga. No measured shift was compared for In.", "limits": "There is no silicon channel, gate metal or fixed charge, and the layer was put at the interface by hand. The potentials have no explicit long-range electrostatics. PET-MAD's energies favour large dipoles more than r²SCAN's do, so it probably exaggerates differences between layers. The slab's free faces can set its gap. The melt's height is fixed by an assumed volume for each oxide, which the added thickness mostly repeats.", "note": "This is one small glass. Its step scatters from glass to glass by 0.6 to 1.2 V, depending on the layer, so only the mean of many is a prediction. A state's shares are as the DFT code divides it among the atoms, and another division would give other shares.", "zero_of_the_shifts": "The blank only adds HfO₂ to HfO₂, which should shift nothing, yet its vacuum step lies 0.26 ± 0.05 V from that of the stack with no layer, for an unknown cause. So the zero of these shifts is unsure by about that much, and those from the blank were mostly more negative than the measured ones. This layer's mean shift is negative from the blank and positive from the stack with no layer, so the calculation doesn't show which way it moves a threshold.", "threshold_shift_of_all_cells_V": {"mean": -0.091, "standard_error": 0.069, "cells": 128, "mean_from_the_stack_with_no_layer": 0.173}, "r2SCAN": {"vacuum_step_hafnia_less_silica_eV": -1.566, "slab_gap_eV": 3.541, "highest_filled_state_shares": {"O": 0.95, "Si": 0.01, "Hf": 0.02, "In": 0.02, "Ga": 0.0}, "lowest_empty_state_shares": {"O": 0.56, "Si": 0.04, "Hf": 0.04, "In": 0.23, "Ga": 0.12}, "threshold_shift_V": 0.65, "largest_force_left_eV_per_angstrom": 0.059, "dopants": {"Ga": {"effective_coordination_number": 4.38, "oxygen_bond_angstrom": 1.916, "share_of_its_oxygens_on_Si": 0.44, "share_of_its_oxygens_on_Hf": 0.56}, "In": {"effective_coordination_number": 4.19, "oxygen_bond_angstrom": 2.107, "share_of_its_oxygens_on_Si": 0.5, "share_of_its_oxygens_on_Hf": 0.44}}, "Si_O_Si_bridges": 42, "oxygens_on_one_Si": 12, "O_O_bonds": 0}, "structure_from_the_learned_potentials": {"cell_angstrom": [10.5, 10.5, 29.0], "elements": "O O O O O O O O O O Si O O Si O Si O Si Si Si O O Si O Si Si O O O O O O O O O Si Si Si Si O O O O Si Si Si Si O O O O O O Si O Si Si Si O Si Si O O O Si O O O O O O O O O Hf O O Hf O O O O Hf Hf O Hf Hf O O O O O O O Hf Hf Hf O O O Hf O O O O Hf O O O O O Hf Hf O O O O Hf O O O Hf Hf O O Hf Hf O O O Hf O Hf O O Hf Hf O Hf O Hf O O O In Ga O O In O O In O Ga O O O O O Ga Ga In O O", "tags": "11111101011001100110110011000111111010000000110010101101010001010100000021221212222211112112111112211221111222121222221121212211222221111121221111111111111111111111", "positions_angstrom": [[1.991, 6.505, 12.34], [4.713, 6.148, 13.339], [9.267, 9.776, 10.731], [1.128, 0.442, 10.138], [10.081, 5.546, 11.304], [7.24, 5.153, 14.163], [4.453, 9.65, 6.848], [1.465, 2.602, 13.784], [8.537, 1.467, 6.399], [8.382, 7.222, 10.454], [3.526, 5.753, 12.262], [7.376, 3.233, 5.086], [0.946, 4.693, 7.088], [3.014, 3.152, 13.784], [5.878, 0.107, 10.663], [6.876, 3.673, 9.01], [5.668, 2.308, 6.611], [5.849, 9.248, 11.546], [1.478, 2.032, 10.43], [7.638, 4.477, 6.127], [7.675, 4.649, 10.085], [6.962, 2.127, 9.492], [7.037, 1.801, 5.871], [3.736, 7.984, 8.907], [0.087, 2.15, 13.004], [10.293, 10.246, 9.597], [4.227, 7.091, 6.5], [0.634, 2.072, 6.68], [2.06, 8.692, 6.981], [7.84, 5.361, 18.135], [4.028, 1.81, 13.815], [4.063, 6.027, 10.731], [7.371, 9.015, 12.165], [0.308, 2.657, 11.44], [9.949, 7.886, 12.496], [10.15, 5.696, 7.112], [8.698, 8.452, 11.436], [1.544, 3.213, 7.417], [5.978, 0.838, 9.258], [6.539, 0.26, 5.494], [0.088, 8.867, 8.814], [5.784, 6.479, 8.477], [7.687, 3.846, 7.625], [4.573, 2.698, 7.737], [6.022, 6.2, 14.379], [4.813, 7.044, 9.688], [0.469, 8.68, 7.232], [9.09, 5.178, 5.986], [5.751, 7.973, 10.573], [5.279, 3.87, 8.652], [2.85, 0.298, 20.173], [10.352, 9.984, 6.456], [2.818, 1.778, 11.303], [6.753, 9.021, 15.219], [9.738, 0.863, 8.586], [0.35, 6.364, 12.505], [5.798, 6.813, 6.869], [8.92, 5.729, 10.108], [4.536, 1.378, 8.693], [9.944, 0.983, 6.986], [3.575, 8.362, 7.318], [6.626, 7.71, 14.253], [6.461, 5.6, 6.04], [3.226, 4.183, 12.528], [6.073, 9.755, 6.711], [1.963, 9.943, 14.236], [9.519, 5.755, 8.605], [6.605, 8.215, 6.559], [3.15, 3.108, 7.076], [6.627, 10.364, 8.127], [1.504, 2.949, 9.005], [10.481, 7.232, 6.714], [4.625, 1.464, 22.096], [9.627, 3.016, 19.46], [1.122, 8.185, 23.486], [1.12, 9.439, 21.903], [4.862, 8.079, 18.568], [6.371, 5.6, 22.386], [6.394, 2.938, 19.433], [1.125, 6.713, 22.098], [6.371, 4.226, 23.856], [8.119, 9.441, 21.903], [9.872, 5.602, 22.386], [4.624, 2.933, 23.488], [5.492, 5.954, 15.942], [1.139, 4.199, 19.707], [10.032, 1.784, 17.888], [9.984, 0.102, 20.314], [8.122, 6.716, 22.096], [1.231, 3.039, 18.017], [3.347, 3.912, 15.128], [1.125, 4.188, 21.906], [2.881, 2.985, 19.995], [6.44, 10.264, 20.228], [2.917, 6.95, 18.574], [1.229, 9.49, 19.683], [2.935, 1.738, 18.371], [2.874, 1.786, 23.914], [2.872, 4.227, 23.864], [4.574, 5.662, 18.232], [8.322, 9.562, 19.717], [9.867, 1.787, 23.913], [2.874, 7.037, 23.914], [6.277, 5.355, 20.306], [8.323, 0.543, 18.262], [7.942, 4.176, 19.804], [10.302, 0.581, 15.985], [6.372, 9.477, 23.861], [8.123, 1.469, 22.087], [4.622, 6.716, 22.094], [2.788, 8.225, 20.149], [9.87, 0.351, 22.387], [4.596, 4.173, 19.701], [6.371, 7.035, 23.913], [9.872, 7.037, 23.912], [4.628, 9.44, 21.901], [4.619, 4.188, 21.905], [2.872, 0.351, 22.386], [10.118, 8.411, 19.042], [0.48, 8.29, 15.615], [1.121, 1.464, 22.103], [1.617, 10.025, 16.253], [4.624, 8.185, 23.486], [9.694, 5.456, 20.214], [2.872, 9.478, 23.855], [8.122, 2.935, 23.482], [6.339, 6.886, 17.852], [1.163, 0.5, 18.186], [8.122, 4.193, 21.9], [6.377, 1.784, 23.91], [8.121, 8.185, 23.487], [9.871, 4.229, 23.857], [6.374, 0.348, 22.385], [2.93, 5.455, 20.204], [0.145, 5.756, 14.017], [9.567, 6.557, 18.481], [4.529, 9.588, 19.804], [2.125, 8.72, 17.778], [1.122, 2.937, 23.49], [1.054, 5.961, 18.656], [2.873, 5.599, 22.39], [9.867, 9.478, 23.858], [9.902, 5.81, 16.546], [4.689, 0.614, 18.47], [3.084, 0.238, 12.671], [8.476, 1.366, 15.304], [6.471, 1.73, 15.909], [7.028, 8.322, 16.666], [6.474, 1.498, 17.972], [8.081, 10.013, 14.809], [9.283, 2.685, 13.931], [10.197, 9.499, 14.115], [10.32, 0.58, 12.895], [0.922, 6.492, 15.694], [3.154, 0.901, 16.38], [5.38, 9.843, 15.2], [4.579, 9.374, 12.496], [7.756, 7.706, 19.111], [4.181, 3.287, 17.756], [4.766, 1.04, 15.384], [3.969, 4.852, 16.51], [8.946, 4.517, 15.124], [2.568, 6.206, 16.516], [8.878, 2.794, 16.528]]}, "structure_after_r2SCAN": {"cell_angstrom": [10.5, 10.5, 29.0], "elements": "O O O O O O O O O O Si O O Si O Si O Si Si Si O O Si O Si Si O O O O O O O O O Si Si Si Si O O O O Si Si Si Si O O O O O O Si O Si Si Si O Si Si O O O Si O O O O O O O O O Hf O O Hf O O O O Hf Hf O Hf Hf O O O O O O O Hf Hf Hf O O O Hf O O O O Hf O O O O O Hf Hf O O O O Hf O O O Hf Hf O O Hf Hf O O O Hf O Hf O O Hf Hf O Hf O Hf O O O In Ga O O In O O In O Ga O O O O O Ga Ga In O O", "tags": "11111101011001100110110011000111111010000000110010101101010001010100000021221212222211112112111112211221111222121222221121212211222221111121221111111111111111111111", "positions_angstrom": [[1.872, 6.726, 12.128], [4.484, 6.295, 13.176], [9.096, 9.807, 10.59], [1.047, 0.446, 10.241], [9.999, 5.619, 11.243], [7.083, 5.578, 13.907], [4.453, 9.65, 6.848], [1.172, 2.732, 13.658], [8.537, 1.467, 6.399], [8.257, 7.24, 10.338], [3.33, 5.865, 12.099], [7.376, 3.233, 5.086], [0.946, 4.693, 7.088], [2.694, 3.345, 13.655], [5.849, 0.076, 10.632], [6.876, 3.673, 9.01], [5.668, 2.308, 6.611], [5.761, 9.259, 11.564], [1.373, 2.081, 10.406], [7.638, 4.477, 6.127], [7.64, 4.656, 10.082], [6.963, 2.126, 9.494], [7.037, 1.801, 5.871], [3.736, 7.984, 8.907], [-0.206, 2.331, 12.852], [10.259, 10.244, 9.595], [4.227, 7.091, 6.5], [0.634, 2.072, 6.68], [2.06, 8.692, 6.981], [7.599, 5.872, 17.791], [3.788, 2.081, 13.666], [3.948, 5.972, 10.589], [7.311, 9.024, 12.119], [0.147, 2.753, 11.29], [9.841, 8.0, 12.339], [10.15, 5.696, 7.112], [8.578, 8.477, 11.3], [1.544, 3.213, 7.417], [5.978, 0.838, 9.258], [6.539, 0.26, 5.494], [0.088, 8.867, 8.814], [5.784, 6.479, 8.477], [7.687, 3.846, 7.625], [4.573, 2.698, 7.737], [5.786, 6.5, 14.183], [4.783, 7.021, 9.67], [0.469, 8.68, 7.232], [9.09, 5.178, 5.986], [5.62, 7.92, 10.682], [5.279, 3.87, 8.652], [2.544, 0.913, 19.798], [10.352, 9.984, 6.456], [2.736, 1.921, 11.229], [6.428, 9.338, 15.095], [9.738, 0.863, 8.586], [0.258, 6.534, 12.357], [5.798, 6.813, 6.869], [8.851, 5.756, 10.064], [4.536, 1.378, 8.693], [9.944, 0.983, 6.986], [3.575, 8.362, 7.318], [6.192, 8.069, 14.101], [6.461, 5.6, 6.04], [2.898, 4.342, 12.381], [6.073, 9.755, 6.711], [1.695, 10.209, 14.003], [9.519, 5.755, 8.605], [6.605, 8.215, 6.559], [3.15, 3.108, 7.076], [6.627, 10.364, 8.127], [1.504, 2.949, 9.005], [10.481, 7.232, 6.714], [4.312, 2.148, 21.71], [9.34, 3.598, 19.186], [0.81, 8.87, 23.1], [0.807, 10.124, 21.516], [4.581, 8.601, 18.274], [6.058, 6.285, 21.999], [6.102, 3.529, 19.183], [0.812, 7.398, 21.712], [6.058, 4.91, 23.47], [7.806, 10.126, 21.517], [9.559, 6.287, 21.999], [4.311, 3.618, 23.101], [5.276, 6.22, 15.732], [0.822, 4.808, 19.33], [9.708, 2.253, 17.697], [9.663, 0.775, 19.892], [7.809, 7.401, 21.709], [0.901, 3.583, 17.693], [2.923, 4.205, 14.97], [0.812, 4.872, 21.52], [2.564, 3.596, 19.637], [6.12, 10.888, 19.856], [2.643, 7.517, 18.242], [0.924, 10.064, 19.334], [2.604, 2.287, 18.029], [2.561, 2.47, 23.527], [2.559, 4.911, 23.478], [4.227, 6.168, 17.93], [8.001, 10.122, 19.369], [9.554, 2.472, 23.527], [2.561, 7.722, 23.527], [5.976, 6.034, 19.873], [7.952, 1.063, 17.906], [7.677, 4.758, 19.459], [9.928, 0.97, 15.734], [6.059, 10.162, 23.475], [7.81, 2.153, 21.701], [4.309, 7.4, 21.708], [2.485, 8.826, 19.821], [9.557, 1.036, 22.0], [4.284, 4.732, 19.374], [6.058, 7.719, 23.526], [9.559, 7.721, 23.525], [4.315, 10.125, 21.514], [4.306, 4.873, 21.518], [2.559, 1.036, 21.999], [9.798, 9.04, 18.676], [0.126, 8.648, 15.442], [0.808, 2.148, 21.716], [1.285, 10.497, 15.931], [4.311, 8.87, 23.099], [9.397, 6.084, 19.836], [2.56, 10.163, 23.468], [7.809, 3.62, 23.096], [6.042, 7.28, 17.724], [0.867, 1.043, 17.855], [7.809, 4.878, 21.514], [6.064, 2.469, 23.524], [7.808, 8.87, 23.1], [9.558, 4.913, 23.471], [6.062, 1.033, 21.999], [2.61, 6.067, 19.858], [0.059, 5.96, 13.868], [9.262, 7.174, 18.09], [4.224, 10.165, 19.426], [1.844, 9.267, 17.463], [0.809, 3.621, 23.104], [0.752, 6.583, 18.296], [2.56, 6.283, 22.004], [9.554, 10.163, 23.472], [9.628, 6.211, 16.274], [4.38, 1.156, 18.087], [2.987, 0.38, 12.545], [8.167, 1.724, 15.096], [6.206, 2.138, 15.616], [6.87, 8.583, 16.464], [6.151, 2.12, 17.689], [7.698, 10.347, 14.618], [9.008, 2.993, 13.709], [9.727, 9.734, 13.958], [9.893, 0.791, 12.748], [0.676, 6.862, 15.471], [2.805, 1.377, 16.095], [5.059, 10.156, 15.257], [4.497, 9.525, 12.495], [7.472, 8.226, 18.906], [3.98, 3.762, 17.455], [4.501, 1.374, 15.238], [3.689, 5.273, 16.189], [8.73, 4.855, 14.888], [2.352, 6.677, 16.202], [8.57, 3.217, 16.305]]}, "run_times": ["melt and quench of 2 cells with the learned potential PET-MAD, 64 runs (164 atoms): 2,065 to 4,685 s each on 4 vCPUs (AMD EPYC, Intel Xeon).", "r²SCAN relaxation, 128 runs (164 atoms): 97 to 764 s each on 16 vCPUs (AMD EPYC, Intel Xeon).", "HSE06 single point, 4 runs (164 atoms): 404 to 773 s each on 16 vCPUs (AMD EPYC, Intel Xeon)."]}